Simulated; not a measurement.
{"formula": "AgGa6Al5", "space_group": "C2/m", "property": "relaxed structure and formation energy", "method": {"name": "r²SCAN", "program": "dft", "known_error": "On alloys and other crystals with few anions or none in our tests, it missed measured formation enthalpies by 0.05 eV per atom and volumes by 1.5% on average. Its competing phases and elements may have used any of our builds. Put on one zero, their energies agreed within 0.13 meV per atom in nine of ten, but about one magnetic run in fifty ended in another state."}, "notes": ["DFT took every step of the relaxation. No distortion of lower symmetry was looked for, except any that an order of spins or orbitals brings, so the crystal may be unstable against one.", "The hull is built from a list of measured and predicted phases of these elements, in the same method. Most of those were relaxed by a learned potential and then loosely by DFT, which in a few left the potential's cell as it was.", "In our tests the cohesive energies of 22 transition metals missed by 0.4 eV per atom on average, and a compound carries its elements' errors in proportion.", "The states at the Fermi level are averaged over about 0.1 eV.", "A label such as Ga1 counts that element's sites, in the structure's order.", "The formation energy is relative to fcc Ag, α-Ga and fcc Al.", "Our list of phases has no other structure of this formula, so none was compared."], "caution": "Some of these results are doubtful; see the notes after them.", "values": {"formation_energy_eV_per_atom": 0.109, "energy_above_hull_meV_per_atom": 117, "cohesive_energy_eV_per_atom": 3.05, "band_gap_eV": 0.0, "states_at_fermi_level_per_eV_per_atom": 0.32, "unenhanced_sommerfeld_coefficient_mJ_per_K2_per_mol_of_atoms": 0.75, "density_g_per_cm3": 5.27, "volume_Å3_per_atom": 17.34, "magnetic_order": "none", "dimensions_of_bonding": 3, "is_polar": false, "nearest_neighbours_Å": {"Ga–Al": 2.68, "Ag–Ga": 2.73}, "neighbours": {"Ag": "6 Ga (4 at 2.73 and 2 at 2.76 Å) and 6 Al (2 at 3.11 and 4 at 3.16 Å) [distorted cuboctahedron]", "Ga1": "5 Al (1 at 2.68 and 4 at 2.70 Å), 1 Ag at 2.76 Å and 6 Ga (2 at 3.13, 2 at 3.17 and 2 at 3.21 Å) [distorted cuboctahedron]", "Ga2": "5 Al at 2.69 to 2.72 Å, 1 Ag at 2.73 Å and 6 Ga at 3.13 to 3.21 Å [distorted cuboctahedron]", "Al1": "6 Ga (2 at 2.68 and 4 at 2.69 Å) and 6 Al (2 at 3.19 and 4 at 3.20 Å) [distorted cuboctahedron]", "Al2": "6 Ga (4 at 2.70 and 2 at 2.71 Å), 1 Ag at 3.11 Å and 5 Al (2 at 3.19 and 3 at 3.20 Å) [distorted cuboctahedron]", "Al3": "6 Ga (4 at 2.70 and 2 at 2.72 Å), 4 Al (1 at 3.05 and 3 at 3.19 Å) and 2 Ag at 3.16 Å [distorted cuboctahedron]"}, "lowest_mixture_of_other_formulas": [{"formula": "Ga", "share_of_atoms": 0.5}, {"formula": "Al", "share_of_atoms": 0.333}, {"formula": "AgAl", "space_group": "Pmmn", "share_of_atoms": 0.167, "formation_energy_eV_per_atom": -0.043, "structure_is_from": "Alexandria"}], "energy_above_that_mixture_meV_per_atom": 117, "lower_form_from_a_second_start": {"space_group": "C2/m", "cell": {"a": 9.448, "b": 8.721, "c": 4.96, "beta": 101.12}, "sites": [["Ag", "2a", 0, 0, 0], ["Ga", "4i", 0.2535, 0, 0.7471], ["Ga", "8j", 0.2483, 0.3318, 0.7477], ["Al", "2d", 0, 0.5, 0.5], ["Al", "4g", 0, 0.3338, 0], ["Al", "4h", 0, 0.1658, 0.5]]}}, "structure": {"cell": {"a": 8.186, "b": 9.42, "c": 5.54, "beta": 102.98}, "sites": [["Ag", "2a", 0, 0, 0], ["Ga", "4i", 0.255, 0, 0.7488], ["Ga", "8j", 0.2474, 0.3321, 0.7469], ["Al", "2d", 0, 0.5, 0.5], ["Al", "4g", 0, 0.3299, 0], ["Al", "4h", 0, 0.1617, 0.5]], "relaxed_in": "r²SCAN", "before_relaxation": {"source": "a calculated one from the Alexandria database", "space_group": "C2/m", "cell": {"a": 8.334, "b": 9.715, "c": 5.477, "beta": 103.6}, "sites": [["Ag", "2a", 0, 0, 0], ["Ga", "4i", 0.2557, 0, 0.7505], ["Ga", "8j", 0.2468, 0.3317, 0.7424], ["Al", "2d", 0, 0.5, 0.5], ["Al", "4g", 0, 0.331, 0], ["Al", "4h", 0, 0.1595, 0.5]]}}, "notes_on_the_results": {"notes": ["Started from a learned potential's guess instead, DFT relaxes the crystal into another form, with space group C2/m and 16.71 Å³ per atom, which is 12 meV per atom lower, and which the energy above the hull doesn't count.", "Neighbours in that form: Ag has 6 Ga (4 at 2.87 and 2 at 2.91 Å) and 6 Al (4 at 2.87 and 2 at 2.91 Å) [cuboctahedron]. Ga1 has 5 Al (2 at 2.82, 1 at 2.83 and 2 at 2.86 Å), 6 Ga (2 at 2.86, 2 at 2.89 and 2 at 2.91 Å) and 1 Ag at 2.91 Å [cuboctahedron]. Ga2 has 5 Al at 2.83 to 2.88 Å, 6 Ga at 2.85 to 2.93 Å and 1 Ag at 2.87 Å [cuboctahedron]. Al1 has 6 Ga (2 at 2.83 and 4 at 2.84 Å) and 6 Al (4 at 2.87 and 2 at 2.91 Å) [cuboctahedron]. Al2 has 6 Ga (2 at 2.82 and 4 at 2.86 Å), 5 Al (2 at 2.87, 2 at 2.88 and 1 at 2.90 Å) and 1 Ag at 2.91 Å [cuboctahedron]. Al3 has 6 Ga (2 at 2.83, 2 at 2.86 and 2 at 2.88 Å), 2 Ag at 2.87 Å and 4 Al (2 at 2.88, 1 at 2.89 and 1 at 2.91 Å) [cuboctahedron].", "The other values and the later notes are of the crystal, and not of that form.", "No moments survive from a start with parallel spins."]}, "run_times": {"relaxation_and_ground_state": ["The learned potential PET-MAD, first guess at the structure, which DFT may not use (12 atoms): 18 s on 4 vCPUs (Intel Xeon).", "r²SCAN single point, 4 runs (12 atoms): from 5 s (180 k-points, light settings) to 14 s (48 k-points, spin-polarised) on 4 vCPUs (AMD EPYC), summing to 36 s.", "r²SCAN single point, 4 runs (12 atoms): from 8 s (196 k-points, spin-polarised, light settings) to 13 s (500 k-points) on 16 vCPUs, summing to 40 s.", "r²SCAN relaxation, 5 runs (12 atoms): from 5 s (75 k-points, 5 steps) to 21 s (500 k-points, 8 steps) on 16 vCPUs (AMD EPYC), summing to 69 s.", "r²SCAN single point with band energies (12 atoms, 250 k-points, bands at 329 k-points): 12 s on 16 vCPUs (AMD EPYC).", "Together these used 36 vCPU-minutes."]}}